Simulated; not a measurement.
{"formula": "Pb4Zr2Ta2O13", "space_group": "P1", "property": "large polarons", "method": {"name": "r²SCAN, by Fröhlich's model and Feynman's solution of it, from the band masses, the Born charges and the vibrations at Γ", "program": "dft", "known_error": "In our tests on six simple semiconductors and halides, the electrons' coupling lay within 20% of the value that follows from measurements in five (listed by Devreese, arXiv:cond-mat/0004497) and was half of it in CuCl (whose measured phonon we took from memory), and holes, edges of d or f bands and compounds of Pb, Bi or Po weren't tested."}, "notes": ["Spin–orbit coupling is left out. Where the edge is made of the p, d or f levels of Pb or Ta, it can change a mass severalfold, and the other values change with the mass.", "Masses are in electron masses, at the polar phonons' energy from each band edge, and α is the Fröhlich coupling. The model leaves out short-range forces, which can trap a carrier whatever its α.", "Here k is in the reciprocal vectors of the cell that is given.", "The remaining notes are on the crystal's structure and ground state.", "The gap in r²SCAN is typically 20 to 30% too narrow, by our tests.", "With spin–orbit coupling a gap in r²SCAN is usually too narrow, so it needn't be nearer the real one than the gap without."], "caution": "Some of these results are doubtful; see the notes after them.", "values": {"electron_frohlich_coupling": null, "electron_polaron_binding_meV": null, "electron_polaron_mass_m_e": null, "hole_frohlich_coupling": null, "hole_polaron_binding_meV": null, "hole_polaron_mass_m_e": null, "mean_longitudinal_polar_phonon_meV": null}, "structure": {"cell": {"a": 7.605, "b": 7.61, "c": 7.609, "alpha": 90.02, "beta": 119.96, "gamma": 119.99}, "sites": [["Pb", "1a", 0, 0, 0], ["Pb", "1a", -0.0403, 0.48, 0.0283], ["Pb", "1a", 0.4498, 0.5188, -0.0183], ["Pb", "1a", 0.502, 0.5006, 0.5016], ["Zr", "1a", -0.0349, 0.4975, 0.5009], ["Zr", "1a", 0.4647, 0.9978, 0.0011], ["Ta", "1a", -0.0302, 1.0023, 0.4966], ["Ta", "1a", 0.4717, 0.9953, 0.5045], ["O", "1a", 0.0964, 0.3035, 0.5743], ["O", "1a", 0.1915, 0.0538, 0.8155], ["O", "1a", 0.2107, 0.0564, 0.4413], ["O", "1a", 0.2268, 0.3699, 0.1323], ["O", "1a", 0.218, 0.6873, 0.424], ["O", "1a", 0.2295, 0.6672, 0.8309], ["O", "1a", 0.3264, 0.9451, 0.1889], ["O", "1a", 0.6009, 0.0706, 0.8088], ["O", "1a", 0.6888, 0.3074, 0.5497], ["O", "1a", 0.7112, 0.9386, 0.5596], ["O", "1a", 0.7164, 0.9237, 0.195], ["O", "1a", 0.7357, 0.32, 0.1783], ["O", "1a", 0.8217, 0.6832, 0.4454]], "relaxed_in": "r²SCAN", "starting_structure": "a guess, made by putting other elements into another crystal's structure, and relaxing or resizing it with learned potentials"}, "ground_state": {"method": "r²SCAN", "program": "dft", "energy_above_hull_meV_per_atom": 0, "magnetic_order": "none"}, "notes_on_the_results": {"notes": ["A polar vibration is so soft that the coupling depends on small errors in the forces. The lowest polar one lies at 9 cm⁻¹, and its kinetic energy is 71% Pb and 18% O.", "ε∞ is 5.48 and ε₀ is too large to be sure of, and 1/ε∞ − 1/ε₀, as a mean over directions, is 0.177. The longitudinal polar modes that screen most lie between 10 and 83 meV. One mean stands for them only roughly. Of all this, only ε∞ counts as a value.", "Electrons, at Γ: the conductivity mass is 0.40, and α uses ⟨√m⟩² = 0.40. Summed over the polar modes, α is 2.11, and with a mean phonon of 48 meV the length √(ħ/2mω) is 14.1 Å. The polaron is bound by 103 meV, and its mass is 0.60. None of these numbers for the electrons counts as a value, since they rest on that soft vibration.", "Holes, at the zone-boundary point k = (0, 0.5, 0): the conductivity mass is 1.7, and α uses ⟨√m⟩² = 2.3, over 2 bands. Summed over the polar modes, α is 5.02, and with a mean phonon of 48 meV the length √(ħ/2mω) is 5.9 Å. The polaron is bound by 259 meV, and its mass is 8.9. The bands' mixing, which is left out, would make the polaron heavier. By direction and band, the masses run from about 0.65 to 9.8 or more, so one mass stands for them only roughly. So heavy a carrier, with so short a length, may really be a small polaron, which this model doesn't describe. None of these numbers for the holes counts as a value, since they rest on that soft vibration, and since in r²SCAN another valley, or a flat stretch of the band, lies within 0.05 eV of their edge, and the model leaves that out.", "The lowest vibration at Γ, at 9 cm⁻¹, is too near zero to tell whether the crystal would distort.", "The remaining notes are on the crystal's structure and ground state.", "The crystal's relaxation moved far from the starting structure.", "The crystal's structure is within 0.1 Å of space group Cm."]}, "run_times": {"this_property": ["r²SCAN DFPT Γ-point phonons, permittivity and Born charges with their ground state (21 atoms, 48 k-points, 288-point k-mesh for the field's response in a reduced basis): 44 min on 16 vCPUs (AMD EPYC).", "r²SCAN single point with band energies, 5 runs (21 atoms, 3×3×3 k-mesh): from 13 s (bands at 21 k-points) to 66 s (bands at 189 k-points) on 16 vCPUs, summing to 3.0 min.", "Together these used 13 vCPU-hours."]}}